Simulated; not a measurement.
{"series": "SiOCH(CH2N(CH3)2)(CH3)*, on the clean faces of conductors", "what_changes": "the face", "about": "These values are gathered from the members' own records, and the series may have further members that aren't given here. A pair of members is compared in the methods that have both. The methods disagree on it if two put it in opposite orders, each by more than any stated margin, and it's otherwise too close to tell if one is within that margin. Signs are counted likewise. A percentage is null where the mean size is within the margin. Agreement between methods doesn't show that they're right.", "quantities": [{"quantity": "the energy of 5 CH4(g) + NH3(g) + H2O(g) + SiH4(g) → SiOCH(CH2N(CH3)2)(CH3)* + 8.5 H2(g), in eV", "methods_and_checks": ["Plane-wave PAW DFT. rev-vdW-DF2 made the structures and vibrations, from starts that learned potentials proposed, and r²SCAN+rVV10, optB88-vdW and RPBE are single points on those structures. optB88-vdW is close kin to rev-vdW-DF2, so their agreement shows little, and RPBE has no dispersion, so it binds large fragments too weakly. A star marks what is adsorbed. Each fragment is alone in its cell on a clean face, where a film that grows is crowded and rough. Energies are electronic, with no zero-point energy unless they say so. Against 9 binding energies of H, O and small molecules on Ru, Rh and Ir, derived from measurements, the mean absolute error was 0.33 eV (29% of the mean size) in rev-vdW-DF2, 0.49 (43%) in r²SCAN+rVV10, 0.33 (29%) in optB88-vdW and 0.29 (25%) in RPBE. In rev-vdW-DF2, all of them were too strong. RPBE's error is mostly that of NH₃ and two alkanes, which it binds too weakly or not at all. In rev-vdW-DF2, 7 differences between them of over 0.2 eV (0.61 on average) were 25% off, and 100% had the right sign. So rev-vdW-DF2 missed our pass mark (0.2 eV and 25%, with differences under 50% off and 85% right in sign). Trends between faces are barely tested. No measured case had a halogen, a precursor or a large ligand, or was on Mo or a compound."], "members": [{"member": "Cu(111)", "rev-vdW-DF2": 3.22, "r²SCAN+rVV10": 3.48, "optB88-vdW": 3.12, "RPBE": 5.91}, {"member": "Ni(111)", "rev-vdW-DF2": 1.82, "r²SCAN+rVV10": 2.27, "optB88-vdW": 1.72, "RPBE": 4.75}, {"member": "NiSi(010)", "rev-vdW-DF2": 2.11, "r²SCAN+rVV10": 2.44, "optB88-vdW": 2.1, "RPBE": 4.83}, {"member": "NiSi(111)", "rev-vdW-DF2": 1.89, "r²SCAN+rVV10": 2.08, "optB88-vdW": 1.92, "RPBE": 4.6}, {"member": "NiSi₂(111)", "rev-vdW-DF2": 3.09, "r²SCAN+rVV10": 3.62, "optB88-vdW": 3.01, "RPBE": 5.85}, {"member": "δ-Ni₂Si(100)", "rev-vdW-DF2": 1.72, "r²SCAN+rVV10": 1.95, "optB88-vdW": 1.73, "RPBE": 4.37}], "agreement": {"margin": 0.05, "all methods but RPBE": {"on_each_member's_sign": {"agree": 6, "disagree": 0}, "on_each_pair's_order": {"agree": 12, "disagree": 2, "too_close_to_tell": 1}}, "all methods": {"on_each_member's_sign": {"agree": 6, "disagree": 0}, "on_each_pair's_order": {"agree": 12, "disagree": 2, "too_close_to_tell": 1}}, "r²SCAN+rVV10 against rev-vdW-DF2": {"on_each_member's_sign": {"agree": 6, "disagree": 0}, "on_each_pair's_order": {"agree": 13, "disagree": 2}, "mean_difference": 0.332, "mean_absolute_difference_as_percent_of_the_mean_size": 14.4, "mean_absolute_difference_in_changes_between_members_as_percent_of_their_mean_size": 21.1}, "optB88-vdW against rev-vdW-DF2": {"on_each_member's_sign": {"agree": 6, "disagree": 0}, "on_each_pair's_order": {"agree": 14, "disagree": 0, "too_close_to_tell": 1}, "mean_difference": -0.0417, "mean_absolute_difference_as_percent_of_the_mean_size": 2.4, "mean_absolute_difference_in_changes_between_members_as_percent_of_their_mean_size": 9.1}, "RPBE against rev-vdW-DF2": {"on_each_member's_sign": {"agree": 6, "disagree": 0}, "on_each_pair's_order": {"agree": 14, "disagree": 1}, "mean_difference": 2.74, "mean_absolute_difference_as_percent_of_the_mean_size": 118.8, "mean_absolute_difference_in_changes_between_members_as_percent_of_their_mean_size": 14.1}}}]}